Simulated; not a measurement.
{"formula": "InO", "space_group": "I4/mmm", "property": "doping limits", "method": {"name": "r²SCAN supercells of the charged native defects, at one k-point, corrected for their size, and set against HSE06's band edges", "program": "VASP 6.6.1, with our DFT code for the band edges and the permittivity, and pydefect 0.10.1 for the correction", "known_error": "Where two crystals' limits differed by 0.75 eV or more, the one with the lower value had reached the higher measured carrier density in 26 of 26 p-type pairs, mostly against three oxides, and 36 of 47 n-type ones, and in wide gaps the limits can be too hopeful by 0.7 eV or more."}, "notes": ["A limit is the Fermi level at which the first of these native defects costs nothing, and says nothing of whether a dopant dissolves or is shallow.", "The remaining notes are on the crystal's structure and ground state.", "The gap of an oxide of Zn, Cd, In or tetravalent Sn in r²SCAN is often half the real one."], "structure": {"cell": {"a": 3.914, "c": 9.507}, "sites": [["In", "4e", 0, 0, 0.1458], ["O", "4d", 0, 0.5, 0.25]], "relaxed_in": "r²SCAN", "starting_structure": "a calculated one from the Alexandria database"}, "values": {"host_band_gap_eV": 1.64, "p_type_limit_above_valence_band_eV": 0.7, "n_type_limit_below_conduction_band_eV": -1.47, "growth_for_these_limits": "the best for each doping"}, "ground_state": {"method": "r²SCAN", "program": "our DFT code", "energy_above_hull_meV_per_atom": 0, "magnetic_order": "none"}, "notes_on_the_results": {"notes": ["The limits are from vacancies of In and O; the vacancy of a whole In₂ group; interstitial In and O; the antisites In on O and O on In. Net charges are in brackets, with any spin. The elements' usual charges are no guide here, so each is taken with its electrons paired at growing charges of both signs, up to one that is too great for it, and beyond 4 only as far as its ions' full charges lead. Unpaired electrons are tried where one of those states has a level for them. A listed state needn't be the defect's stable one anywhere in the gap, and at a high charge may include carriers that the host traps beside it. A defect that rebuilds its bonds in a way that wasn't calculated may cost less, which would make a limit too hopeful. No group was calculated as an interstitial. The supercell has 48 atoms, and its images lie 9.6 Å apart. There, at one mean-value k-point, away from Γ, VASP relaxed 66 defect structures with PBEsol, and then, with r²SCAN, each defect's best at each charge that it held. A relaxation stops, often at its first step in the second functional, once it is predicted to gain under 4 meV more in the first or 8 meV in the second, and that gain is counted. One that runs out of steps may have up to 50 meV left. The size correction (after Kumagai and Oba) uses a static permittivity of 9.4 to 11.8 by axis.", "Aligned by the mean electrostatic potential, HSE06's valence-band top lies 0.35 eV below r²SCAN's, and its conduction-band bottom 0.20 eV above r²SCAN's, whose gap is 1.08 eV with the supercell's settings. The chemical potentials are bounded by the crystal's competing phases, calculated in our DFT code with r²SCAN at 0 K, and by O₂ at 1000 K and 1 bar, with free energies from CODATA and the NIST-JANAF tables. Any lower form of its own formula is ignored.", "p-type limit: 0.70 eV, counted from the valence-band top into the gap. With the Fermi level there, the O vacancy (2+) costs nothing. This is in the growth that favours p-type doping most, with chemical potentials, counted from the elements at 0 K, of −0.03 eV for In and −3.07 eV for O, in equilibrium with solid In₂O₃ from the Materials Project.", "In that growth, with the Fermi level at the valence-band top, the formation energies, in the order in which the donors would pin it, are −1.39 eV for the O vacancy (2+), −0.46 eV for In on O (3+), −0.01 eV for the O vacancy (+, spin 1/2), 0.70 eV for In on O (4+, spin 1/2), 0.54 eV for In on O (2+, spin 1/2), 1.50 eV for In on O (5+), 0.71 eV for interstitial In (2+, spin 1/2), 0.44 eV for interstitial In (+), 1.34 eV for interstitial In (3+), 2.61 eV for interstitial O (3+, spin 1/2), 4.89 eV for interstitial O (4+), 1.54 eV for In on O (+), 6.63 eV for interstitial O (2+), 5.79 eV for interstitial O (+, spin 1/2) and 9.01 eV for O on In (+). Where a defect costs more at a greater charge, by these energies it never takes that charge with the Fermi level in the gap. For a lower form of interstitial O (2+) there is only a rough estimate from PBEsol, by which it would pin the Fermi level later. Around the O vacancy (2+), its 4 nearest In (at first 2.19 Å away) move about 0.2 Å outwards.", "n-type limit: −1.47 eV, counted from the conduction-band bottom into the gap, and so inside the band. Only with the Fermi level there would the In vacancy (3−) cost nothing. This is in the growth that favours n-type doping most, with chemical potentials, counted from the elements at 0 K, of 0.00 eV for In and −3.09 eV for O, in equilibrium with elemental In.", "In that growth, with the Fermi level at the conduction-band bottom, the formation energies, in the order in which the acceptors would pin it, are 4.41 eV for the In vacancy (3−), 6.40 eV for the In₂ vacancy (4−), 3.42 eV for interstitial O (2−), 3.95 eV for the In vacancy (2−, spin 1/2), 6.13 eV for O on In (3−), 6.96 eV for the In₂ vacancy (3−, spin 1/2), 7.81 eV for In on O (3−), 2.73 eV for interstitial O (−, spin 1/2), 5.80 eV for O on In (2−, spin 1/2), 6.20 eV for In on O (2−, spin 1/2), 7.63 eV for the In₂ vacancy (2−), 4.23 eV for the In vacancy (−), 4.67 eV for In on O (−) and 7.68 eV for O on In (−). Where a defect costs more at a greater charge, by these energies it never takes that charge with the Fermi level in the gap. Around the In vacancy (3−), its 4 nearest O (at first 2.19 Å away) move about 0.25 Å outwards.", "The In vacancy (+), the O vacancy (4+), the O vacancy (3+), the In₂ vacancy (2+), O on In (3+) and O on In (2+) are left out, since each doesn't hold that charge here, and takes electrons from the valence band or from distant atoms. The O vacancy (2−), the O vacancy (−), the In₂ vacancy (6−), the In₂ vacancy (5−), interstitial In (−), interstitial O (4−), interstitial O (3−), O on In (5−) and O on In (4−) are left out, since each doesn't hold that charge here, and gives electrons to the conduction band or to distant atoms. Whether a defect holds a charge was tested only in PBEsol or r²SCAN, so a state that is left out might be held with the Fermi level between r²SCAN's band edge and HSE06's. The n-type limit lies beyond r²SCAN's own band edge, so such a state could pin the Fermi level sooner. A hole or an electron in a wide orbital that is made of a band's own states is taken to move with that band's edge from r²SCAN to HSE06. The formation energies above include that change, which is 0.71 eV for interstitial O (2+), 0.35 eV for interstitial O (+, spin 1/2), 0.35 eV for In on O (4+, spin 1/2), 0.40 eV for In on O (−), 0.80 eV for In on O (3−) and 0.60 eV for In on O (2−, spin 1/2). Far inside a band, a charge state that wasn't calculated can form first. So may one that the defect doesn't hold at the band's edge. Such a limit can therefore be too hopeful, by up to about 1 eV."]}, "run_times": {"this_property": ["Our DFT code, r²SCAN single point (4 atoms, 128 k-points): 2 s on 4 vCPUs (AMD EPYC 9R45).", "Our DFT code, HSE06 single point with band energies (4 atoms, 243 k-points, bands at 1 k-point): 8 s on 16 vCPUs (AMD EPYC 9R45).", "Our DFT code, r²SCAN single point with band energies (4 atoms, 243 k-points, bands at 4 k-points): 3 s on 4 vCPUs (Intel Xeon 6975P-C).", "Our DFT code, r²SCAN DFPT Γ-point phonons, permittivity and Born charges with their ground state (4 atoms, 288 k-points, further k-points of its own for the field's response): 31 s on 4 vCPUs (Intel Xeon 6975P-C).", "pydefect, finite-size charge corrections, 95 runs: 2 to 5 s each on 4 vCPUs (AMD EPYC), summing to 3.6 min.", "Its runs, timed or not, include those on the perfect crystal, and any on an element, but not those behind its hull of competing phases."]}}